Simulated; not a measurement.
{"formula": "Pd5AgP", "space_group": "P4/mmm", "property": "vacancy", "of": {"defect": "P vacancy", "charge": 0}, "method": {"name": "r²SCAN supercell, relaxed in a fixed cell", "program": "dft", "known_error": "In 25 pure metals the vacancy's energy was 0.3 eV from the measured one on average and up to 1.1 eV off; no alloy or metallic compound was checked, and of magnetic compounds only two oxides, whose O vacancies were 0.3 and 0.9 eV too high."}, "notes": ["It is in a supercell of 56 atoms that repeats every 10.5 Å.", "In the compound the chemical potential of P is at most its element's, and wherever it is lower, the vacancy costs less by as much."], "caution": "Some of these results are doubtful; see the notes after them.", "structure": {"cell": {"a": 3.931, "c": 6.917}, "sites": [["Pd", "1a", 0, 0, 0], ["Pd", "4i", 0, 0.5, 0.2992], ["Ag", "1c", 0.5, 0.5, 0], ["P", "1b", 0, 0, 0.5]], "relaxed_in": "r²SCAN", "starting_structure": "a calculated one from the Materials Project"}, "values": {"formation_energy_with_its_atom_put_in_its_element_eV": 3.29, "the_same_with_no_atom_moved_eV": 3.41, "element_as": "black P (space group Cmce; measured enthalpies usually start from red P or else from white P, which lies higher)", "change_of_net_moment_muB": 0.0}, "ground_state": {"method": "r²SCAN", "program": "dft", "energy_above_hull_meV_per_atom": 6, "magnetic_order": "none"}, "notes_on_the_results": {"notes": ["The energy with no atom moved is rough, since it adds the gain by relaxing as found on the relaxation's coarser k-points.", "Relaxing moves the nearest atoms: 8 Pd by 0.02 Å inwards.", "The final run's finer k-points lowered the vacancy's energy by 0.10 eV, which is included. A learned potential (PET-OMat) gave DFT its first guess, and found no other low minimum by pushing the atoms around this vacancy."]}, "run_times": {"this_property": ["The learned potential PET-OMat, relaxations of a supercell with a vacancy (55 atoms, 1 defect position): 35 s on 16 vCPUs (AMD EPYC).", "r²SCAN relaxation in a fixed cell, 2 runs (16 k-points): 11 s (55 atoms, 4 steps) and 12 s (56 atoms, 6 steps) on 16 vCPUs (AMD EPYC).", "r²SCAN single point, 3 runs (55 atoms): from 16 s (16 k-points, spin-polarised) to 54 s (192 k-points) on 16 vCPUs, summing to 89 s.", "r²SCAN single point, 3 runs: from 6 s (7 atoms, 128 k-points) to 45 s (55 atoms, 16 k-points) on 4 vCPUs (Intel Xeon), summing to 69 s.", "Together these used 44 vCPU-minutes.", "Its runs, timed or not, include those on the perfect crystal, but not any shared ones behind its element's energy."]}}